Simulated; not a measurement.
{"formula": "Cu2MnSnTe4", "space_group": "I-42m", "property": "relaxed structure and formation energy", "method": {"name": "r²SCAN+rVV10", "program": "dft", "known_error": "On compounds with a large volume per atom in our tests, it missed measured formation enthalpies by 0.06 eV per atom and volumes by 1.7% on average. Its competing phases and elements may have used any of our builds. Put on one zero, their energies agreed within 0.13 meV per atom in nine of ten, but about one magnetic run in fifty ended in another state."}, "notes": ["A learned potential took the relaxation's first steps, and DFT finished it. No distortion of lower symmetry was looked for, except any that an order of spins or orbitals brings, so the crystal may be unstable against one.", "The values with spin–orbit coupling rest on a further run, with no atom moved and the spins started along c. All the others leave it out.", "The hull is built from a list of measured and predicted phases of these elements, in the same method. Most of those were relaxed by a learned potential and then loosely by DFT, which in a few left the potential's cell as it was.", "In our tests the cohesive energies of 22 transition metals missed by 0.4 eV per atom on average, and a compound carries its elements' errors in proportion.", "Our list of phases has no other structure of this formula, so none was compared.", "The relaxed crystal is itself among the listed phases, one from the Materials Project.", "Its gap is called direct or indirect in the zone of the magnetic cell, which is twice as large as the crystal's primitive cell and folds its bands.", "Its band edges weren't searched for again with spin–orbit coupling, so its gap with that may be too wide. Its two gaps alone don't show whether spin–orbit coupling has inverted the bands.", "r²SCAN+rVV10 can choose the wrong magnetic order, or give one to a crystal that really has none."], "caution": "Some of these results are doubtful; see the notes after them.", "values": {"formation_energy_eV_per_atom": -0.245, "energy_above_hull_meV_per_atom": 23, "cohesive_energy_eV_per_atom": 3.4, "band_gap_eV": 0.27, "gap_is_direct": true, "least_direct_gap_eV": 0.27, "density_g_per_cm3": 5.83, "volume_Å3_per_atom": 28.89, "magnetic_order": "antiferromagnetic", "kind_of_order_is_decided_in_this_method": true, "net_moment_μB_per_formula_unit": 0.0, "formation_energy_with_spin_orbit_eV_per_atom": -0.238, "band_gap_with_spin_orbit_eV": 0.15, "dimensions_of_bonding": 3, "is_polar": false, "nearest_neighbours_Å": {"Cu–Te": 2.57, "Mn–Te": 2.72, "Sn–Te": 2.8}, "neighbours": {"Cu": "4 Te at 2.57 Å [CuTe₄ tetrahedron, angles 106 to 116°]", "Mn": "4 Te at 2.72 Å [MnTe₄ tetrahedron, angles 103 to 113°]", "Sn": "4 Te at 2.80 Å [SnTe₄ tetrahedron, angles 105 to 112°]", "Te": "2 Cu at 2.57 Å, 1 Mn at 2.72 Å and 1 Sn at 2.80 Å"}, "lowest_mixture_of_other_formulas": [{"formula": "Cu5Sn2Te7", "space_group": "C2", "share_of_atoms": 0.7, "formation_energy_eV_per_atom": -0.16, "structure_is_from": "the Materials Project"}, {"formula": "MnTe", "space_group": "P4/nmm", "share_of_atoms": 0.25, "formation_energy_eV_per_atom": -0.568, "structure_is_from": "our own calculations"}, {"formula": "SnTe", "space_group": "Fm-3m", "share_of_atoms": 0.05, "formation_energy_eV_per_atom": -0.283, "structure_is_from": "the Materials Project"}], "energy_above_that_mixture_meV_per_atom": 23}, "structure": {"cell": {"a": 6.143, "c": 12.247}, "sites": [["Cu", "4d", 0, 0.5, 0.25], ["Mn", "2a", 0, 0, 0], ["Sn", "2b", 0, 0, 0.5], ["Te", "8i", 0.2443, 0.2443, 0.1387]], "relaxed_in": "r²SCAN+rVV10", "before_relaxation": {"source": "a calculated one from the Materials Project", "space_group": "I-42m", "cell": {"a": 6.197, "c": 12.383}, "sites": [["Cu", "4d", 0, 0.5, 0.25], ["Mn", "2a", 0, 0, 0], ["Sn", "2b", 0, 0, 0.5], ["Te", "8i", 0.2402, 0.2402, 0.1378]]}}, "notes_on_the_results": {"notes": ["Through its 4 Te, Cu shares corners with 4 Cu (Cu–Te–Cu 116°), 4 Mn and 4 Sn. Through its 4 Te, Mn shares corners with 8 Cu and 4 Sn. Through its 4 Te, Sn shares corners with 8 Cu and 4 Mn.", "The formation energy is relative to fcc Cu, antiferromagnetic δ-Mn (lower in r²SCAN+rVV10 than its usual form), grey Sn and trigonal Te.", "The MnTe in the mixture lies 12 meV per atom below its usual form, which is in space group P6_3/mmc (COD 1537607).", "Calculated moments can open a gap as narrow as this crystal's in one that is really a metal, as r²SCAN's do in TaSe₂, though a real gap may also be wider."]}, "run_times": {"relaxation_and_ground_state": ["The learned potential PET-OMat, first guess at the structure, which DFT may not use (8 atoms): 8 s on 4 vCPUs (AMD EPYC).", "r²SCAN+rVV10 single point, 3 runs (8 atoms, spin-polarised): from 15 s (36 k-points) to 28 s (256 k-points, light settings) on 4 vCPUs (AMD EPYC), summing to 66 s.", "r²SCAN+rVV10 single point, 6 runs (spin-polarised): from 20 s (8 atoms, 392 k-points) to 73 s (16 atoms, 256 k-points) on 16 vCPUs (AMD EPYC), summing to 3.4 min.", "r²SCAN+rVV10 relaxation (8 atoms, 200 k-points, spin-polarised, 5 steps): 19 s on 16 vCPUs (AMD EPYC).", "r²SCAN+rVV10 single point with band energies, 3 runs (16 atoms, spin-polarised): from 18 s (30 k-points, bands at 10 k-points) to 2.3 min (256 k-points, bands at 102 k-points) on 16 vCPUs (AMD EPYC), summing to 3.8 min.", "r²SCAN+rVV10+SOC single point with band energies (16 atoms, 30 k-points, bands at 10 k-points): 3.2 min on 16 vCPUs (AMD EPYC).", "Together these used 2.9 vCPU-hours."]}}